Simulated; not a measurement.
{"material": "amorphous Si₀.₇Zr₀.₃O₂ on Si", "family": "amorphous insulators on silicon, germanium and other cubic channels", "design": {"channel": "Si", "host": "Si", "guest": "Zr", "share": 0.3, "nitrogen": 0}, "what": "one periodic stack of amorphous Si₀.₇Zr₀.₃O₂ and Si(001), with two interfaces", "formula": "Zr12O96Si116", "method": "A stack is periodic, with two abrupt interfaces on Si(001), and has no native oxide, interlayer, hydrogen or fixed charge. The insulator has just enough extra anions to take the electrons of the faces' cut bonds. The insulator was melted and quenched between the faces by the learned potential PET-MAD, with every mass set to 25 u, under restraints that keep the channel whole, its back bonds free of anions, the anions apart and the film unpolarised. Then r²SCAN relaxed it for up to about eight steps at one k-point, with the channel's inner planes held, and lined up the two sides by the potentials at their atoms. The insulator's edges are medians over 6 cells of the glass alone, which PET-MAD quenched and r²SCAN relaxed. They are from PBE0 with 1/ε∞ of exact exchange, in one snapshot of PET-MAD's zero-point and 300 K vibrations. The channel's edges are HSE06's at r²SCAN's lattice, with the valence edge raised as spin–orbit coupling raises r²SCAN's. The code is our DFT code, but for the channel's lattice and spin–orbit shift and the glass's ε∞, which are VASP's.", "check_against_measurements": {"summary": "This method failed its check, against internal photoemission from one group on 12 channels and photoemission from seven groups on silicon. Between channels, a change in the insulator's conduction edge over the channel's valence edge was 0.68 eV off (root mean square), where 0.5 was allowed and predicting no change gives 0.70. A change of insulator was 0.69 eV off for electrons, against 0.64, and 0.87 for holes, against 0.92. Without silica, both were about twice as far off as predicting no change. Against internal photoemission, the conduction edges of insulators other than silica lay 0.5 eV too low on silicon, on average, and 0.5 eV too high on germanium. Barriers for holes were 0.7 eV too high on average, and Al₂O₃'s and HfO₂'s on silicon 0.9 to 2.3 eV too high. Nine of the alloy channels weren't compared, SiGe among them. The channel's gap, which the barrier for electrons subtracts, is unchecked, as are the density, the permittivity and the bonds.", "properties": {}}, "caveats": ["The potential feels no long-range field, and it sets where the ions near the interface end up, and so the interface's dipole. Melting eight pairs again in r²SCAN moved their mean barriers by up to 0.7 eV, and the standard errors leave that out.", "A stack has a gap if r²SCAN gives it over 0.3 eV at its one k-point. The others are averaged in, and the mean is unsound if they are the majority.", "By our own rule, a cell is partly crystallised if its cations' strongest Bragg peak is over half a perfect crystal's. Glassy ones have 0.15 to 0.4 of it, and some lie between.", "The hybrid's gaps of these glasses can miss those of real films by about 2 eV either way. Silica's is 9.9 eV against a measured 8.9 (Afanas'ev and Stesmans, 2000)."], "against_photoemission": "This very pair wasn't compared. In the check's SiO₂ on Si, the insulator's conduction edge over the channel's valence edge is 0.11 eV below the median of 3 series of measurements (whose values span 0.2 eV), and the barrier for holes is 1.13 eV above the median of 5 series of measurements (whose values span 0.5 eV). This design may miss by another amount.", "this_stack": {"electron_barrier_ev": 2.247, "hole_barrier_ev": 4.829, "r2scan_gap_at_one_k_point_ev": 0.729}, "mean_of_all_stacks": {"electron_barrier_ev": 2.273, "hole_barrier_ev": 4.801, "percent_with_a_gap": 100.0}, "partly_crystallised": false, "strongest_bragg_peak_of_the_cations": 0.201, "mean_atom_of_the_channel_faces": {"bonds_to_insulator_anions": 2.062, "bonds_to_insulator_cations": 0.0, "bonds_along_the_face": 0.0, "share_with_under_four_bonds": 0.062}, "largest_force_left_ev_angstrom": 0.094, "quench_ps": 13.8, "structure_from_learned_potential": {"lattice_angstrom": [[10.88, 0.0, 0.0], [0.0, 10.88, 0.0], [0.0, 0.0, 31.479]], "sites_fractional": [["Si", 0.0106, 0.0054, 0.4285], ["Si", 0.221, 0.2146, 0.4288], ["Si", 0.9916, 0.4846, 0.4431], ["Si", 0.2947, 0.7807, 0.4433], ["Si", 0.4974, 0.9874, 0.4214], ["Si", 0.7862, 0.2586, 0.4294], ["Si", 0.517, 0.4929, 0.4337], ["Si", 0.7269, 0.6976, 0.4328], ["Si", 0.1237, 0.378, 0.392], ["Si", 0.3726, 0.1237, 0.3852], ["Si", 0.1299, 0.8583, 0.3943], ["Si", 0.3748, 0.6184, 0.3961], ["Si", 0.629, 0.3618, 0.3896], ["Si", 0.8828, 0.1206, 0.384], ["Si", 0.6368, 0.8599, 0.3885], ["Si", 0.8786, 0.6076, 0.389], ["Si", 0.0042, 0.2556, 0.3447], ["Si", 0.2435, 0.9918, 0.3463], ["Si", 0.9988, 0.7441, 0.3481], ["Si", 0.2493, 0.5022, 0.3486], ["Si", 0.4991, 0.2494, 0.3449], ["Si", 0.7493, 0.9962, 0.3451], ["Si", 0.4975, 0.7433, 0.3474], ["Si", 0.7478, 0.4942, 0.3454], ["Si", 0.125, 0.125, 0.3024], ["Si", 0.375, 0.375, 0.3024], ["Si", 0.125, 0.625, 0.3024], ["Si", 0.375, 0.875, 0.3024], ["Si", 0.625, 0.125, 0.3024], ["Si", 0.875, 0.375, 0.3024], ["Si", 0.625, 0.625, 0.3024], ["Si", 0.875, 0.875, 0.3024], ["Si", 0.0, 0.0, 0.2592], ["Si", 0.25, 0.25, 0.2592], ["Si", 0.0, 0.5, 0.2592], ["Si", 0.25, 0.75, 0.2592], ["Si", 0.5, 0.0, 0.2592], ["Si", 0.75, 0.25, 0.2592], ["Si", 0.5, 0.5, 0.2592], ["Si", 0.75, 0.75, 0.2592], ["Si", 0.125, 0.375, 0.216], ["Si", 0.375, 0.125, 0.216], ["Si", 0.125, 0.875, 0.216], ["Si", 0.375, 0.625, 0.216], ["Si", 0.625, 0.375, 0.216], ["Si", 0.875, 0.125, 0.216], ["Si", 0.625, 0.875, 0.216], ["Si", 0.875, 0.625, 0.216], ["Si", 0.0, 0.25, 0.1728], ["Si", 0.25, 0.0, 0.1728], ["Si", 0.0, 0.75, 0.1728], ["Si", 0.25, 0.5, 0.1728], ["Si", 0.5, 0.25, 0.1728], ["Si", 0.75, 0.0, 0.1728], ["Si", 0.5, 0.75, 0.1728], ["Si", 0.75, 0.5, 0.1728], ["Si", 0.125, 0.125, 0.1296], ["Si", 0.375, 0.375, 0.1296], ["Si", 0.125, 0.625, 0.1296], ["Si", 0.375, 0.875, 0.1296], ["Si", 0.625, 0.125, 0.1296], ["Si", 0.875, 0.375, 0.1296], ["Si", 0.625, 0.625, 0.1296], ["Si", 0.875, 0.875, 0.1296], ["Si", 0.9942, 0.0051, 0.0875], ["Si", 0.2506, 0.2519, 0.09], ["Si", 0.998, 0.5022, 0.0847], ["Si", 0.249, 0.7477, 0.0864], ["Si", 0.5036, 0.9992, 0.0872], ["Si", 0.751, 0.2529, 0.0843], ["Si", 0.4987, 0.5019, 0.0858], ["Si", 0.7553, 0.7484, 0.0835], ["Si", 0.1324, 0.3755, 0.0479], ["Si", 0.3803, 0.1319, 0.0491], ["Si", 0.1187, 0.8737, 0.0482], ["Si", 0.3642, 0.6193, 0.0406], ["Si", 0.6308, 0.3871, 0.042], ["Si", 0.8825, 0.1339, 0.0401], ["Si", 0.6368, 0.8933, 0.0411], ["Si", 0.8844, 0.627, 0.0363], ["Si", 0.0467, 0.2309, 0.0023], ["Si", 0.2347, 0.0169, 0.0138], ["Si", 0.9959, 0.7811, 0.9954], ["Si", 0.3028, 0.4984, 0.9806], ["Si", 0.4809, 0.2762, 0.0066], ["Si", 0.788, 0.9908, 0.9941], ["Si", 0.5305, 0.7301, 0.0141], ["Si", 0.7301, 0.5296, 0.9942], ["O", 0.0608, 0.7768, 0.9489], ["O", 0.157, 0.4867, 0.9671], ["O", 0.0732, 0.284, 0.6245], ["O", 0.303, 0.941, 0.9755], ["O", 0.2419, 0.2538, 0.4788], ["O", 0.4225, 0.7555, 0.5708], ["O", 0.3828, 0.194, 0.8378], ["Si", 0.3599, 0.8487, 0.5366], ["O", 0.9403, 0.89, 0.8677], ["O", 0.3594, 0.9305, 0.6356], ["O", 0.4657, 0.3456, 0.9005], ["Zr", 0.2307, 0.1559, 0.8683], ["Si", 0.5578, 0.0603, 0.5113], ["O", 0.8365, 0.9015, 0.7899], ["O", 0.2903, 0.3701, 0.625], ["O", 0.6895, 0.0209, 0.5306], ["Si", 0.2029, 0.9191, 0.78], ["O", 0.047, 0.4011, 0.4896], ["O", 0.8054, 0.2667, 0.8986], ["Zr", 0.2531, 0.6507, 0.8249], ["O", 0.3931, 0.8904, 0.4367], ["Si", 0.8859, 0.6506, 0.5089], ["Si", 0.5352, 0.3488, 0.517], ["O", 0.8191, 0.2212, 0.5678], ["O", 0.2238, 0.3464, 0.9029], ["O", 0.0019, 0.7604, 0.6201], ["Si", 0.0899, 0.6673, 0.6478], ["O", 0.6129, 0.6046, 0.445], ["Si", 0.6702, 0.6373, 0.8399], ["Zr", 0.4836, 0.7775, 0.7503], ["O", 0.232, 0.6891, 0.6409], ["O", 0.1053, 0.9915, 0.7497], ["O", 0.8264, 0.6244, 0.6621], ["O", 0.4711, 0.4133, 0.4754], ["O", 0.8014, 0.0381, 0.7213], ["O", 0.9543, 0.9632, 0.569], ["Si", 0.4979, 0.2097, 0.9169], ["Zr", 0.8209, 0.4363, 0.8887], ["Si", 0.8698, 0.0745, 0.6779], ["Zr", 0.7607, 0.0942, 0.8857], ["Si", 0.3426, 0.9812, 0.9289], ["O", 0.3554, 0.7706, 0.8513], ["O", 0.6389, 0.3289, 0.6143], ["O", 0.5853, 0.1355, 0.8861], ["O", 0.7912, 0.1917, 0.4764], ["Si", 0.2935, 0.498, 0.7479], ["O", 0.8853, 0.9563, 0.6477], ["Si", 0.4052, 0.0828, 0.8036], ["Si", 0.0011, 0.3972, 0.6456], ["O", 0.7082, 0.9175, 0.8603], ["Si", 0.356, 0.2449, 0.7321], ["O", 0.6276, 0.8852, 0.7426], ["O", 0.7957, 0.1805, 0.6524], ["O", 0.3214, 0.8688, 0.7549], ["O", 0.1901, 0.3233, 0.5533], ["O", 0.6675, 0.5659, 0.5931], ["Si", 0.9902, 0.912, 0.6147], ["Zr", 0.8693, 0.0497, 0.5228], ["Si", 0.8253, 0.8503, 0.8374], ["O", 0.1214, 0.9627, 0.6307], ["O", 0.0311, 0.2856, 0.954], ["O", 0.8644, 0.3969, 0.6221], ["O", 0.3601, 0.5379, 0.9343], ["O", 0.9202, 0.3695, 0.8144], ["O", 0.5659, 0.0595, 0.4597], ["Zr", 0.8559, 0.3377, 0.5155], ["O", 0.9992, 0.3912, 0.6962], ["Si", 0.2057, 0.2731, 0.6007], ["O", 0.1254, 0.6534, 0.8703], ["O", 0.2568, 0.0366, 0.8096], ["O", 0.0173, 0.2194, 0.767], ["Zr", 0.5229, 0.8397, 0.8621], ["O", 0.2186, 0.1947, 0.7208], ["Si", 0.376, 0.4136, 0.6629], ["O", 0.844, 0.8014, 0.7173], ["O", 0.4829, 0.7305, 0.69], ["Zr", 0.844, 0.6049, 0.5988], ["Zr", 0.9879, 0.438, 0.758], ["Si", 0.7725, 0.9062, 0.7437], ["O", 0.4856, 0.4211, 0.5594], ["O", 0.464, 0.9106, 0.9172], ["O", 0.8774, 0.573, 0.7454], ["O", 0.5834, 0.7042, 0.8036], ["O", 0.3669, 0.3651, 0.9905], ["O", 0.2631, 0.1377, 0.6026], ["Si", 0.5702, 0.4559, 0.5999], ["Zr", 0.0955, 0.8172, 0.8876], ["O", 0.7817, 0.7198, 0.4807], ["O", 0.8641, 0.3884, 0.4468], ["O", 0.221, 0.9752, 0.8967], ["O", 0.8672, 0.5171, 0.5357], ["O", 0.1422, 0.8192, 0.8111], ["O", 0.3358, 0.5008, 0.8502], ["Si", 0.126, 0.2863, 0.509], ["O", 0.4803, 0.4983, 0.6398], ["O", 0.3634, 0.1326, 0.9223], ["O", 0.0092, 0.1952, 0.5186], ["O", 0.8476, 0.1309, 0.8284], ["O", 0.9395, 0.967, 0.4719], ["O", 0.4239, 0.2936, 0.6892], ["O", 0.1387, 0.1146, 0.9922], ["O", 0.248, 0.9221, 0.561], ["O", 0.4923, 0.9717, 0.8152], ["O", 0.3628, 0.616, 0.7671], ["Si", 0.9548, 0.2225, 0.8164], ["O", 0.8087, 0.7019, 0.8378], ["O", 0.7675, 0.4897, 0.9471], ["O", 0.7659, 0.0372, 0.9467], ["O", 0.044, 0.5338, 0.6267], ["O", 0.456, 0.9574, 0.5239], ["O", 0.6049, 0.6879, 0.8828], ["O", 0.9922, 0.613, 0.4742], ["O", 0.0422, 0.6716, 0.6964], ["Si", 0.8911, 0.668, 0.7055], ["O", 0.6207, 0.6365, 0.9896], ["Zr", 0.3991, 0.7542, 0.6349], ["Si", 0.2505, 0.9902, 0.607], ["Si", 0.7753, 0.2729, 0.6134], ["O", 0.8876, 0.7284, 0.5525], ["O", 0.4306, 0.139, 0.7568], ["O", 0.6989, 0.4939, 0.8443], ["Si", 0.0975, 0.3996, 0.9297], ["O", 0.6793, 0.3783, 0.5145], ["O", 0.0012, 0.461, 0.899], ["O", 0.8782, 0.8727, 0.9911], ["O", 0.3441, 0.3644, 0.7628], ["O", 0.118, 0.1078, 0.4371], ["O", 0.0697, 0.1986, 0.8484], ["O", 0.0037, 0.128, 0.6905], ["O", 0.5481, 0.2143, 0.9652], ["Si", 0.3523, 0.4396, 0.8951], ["O", 0.1553, 0.5106, 0.77], ["Si", 0.0886, 0.1295, 0.7318], ["O", 0.5136, 0.201, 0.5229], ["O", 0.2968, 0.7753, 0.4958], ["O", 0.2965, 0.4963, 0.6963]]}, "structure_after_r2scan": {"lattice_angstrom": [[10.88, 0.0, 0.0], [0.0, 10.88, 0.0], [0.0, 0.0, 31.479]], "sites_fractional": [["Si", 0.0085, 0.0085, 0.4269], ["Si", 0.2193, 0.2151, 0.4279], ["Si", 0.9882, 0.4877, 0.4403], ["Si", 0.2921, 0.784, 0.4417], ["Si", 0.4952, 0.9887, 0.4205], ["Si", 0.783, 0.2619, 0.4275], ["Si", 0.5153, 0.4959, 0.4317], ["Si", 0.7236, 0.7012, 0.4309], ["Si", 0.1239, 0.3788, 0.3918], ["Si", 0.3718, 0.1251, 0.3849], ["Si", 0.1277, 0.8596, 0.394], ["Si", 0.3727, 0.6207, 0.3954], ["Si", 0.6261, 0.3632, 0.3886], ["Si", 0.8807, 0.123, 0.383], ["Si", 0.6351, 0.8619, 0.3883], ["Si", 0.8769, 0.6103, 0.3885], ["Si", 0.0045, 0.2564, 0.3443], ["Si", 0.2433, 0.9922, 0.3461], ["Si", 0.9983, 0.7451, 0.3473], ["Si", 0.2492, 0.5021, 0.3479], ["Si", 0.4984, 0.2492, 0.3442], ["Si", 0.7485, 0.9963, 0.3446], ["Si", 0.4972, 0.7441, 0.3469], ["Si", 0.7479, 0.4944, 0.3448], ["Si", 0.125, 0.125, 0.3024], ["Si", 0.375, 0.375, 0.3024], ["Si", 0.125, 0.625, 0.3024], ["Si", 0.375, 0.875, 0.3024], ["Si", 0.625, 0.125, 0.3024], ["Si", 0.875, 0.375, 0.3024], ["Si", 0.625, 0.625, 0.3024], ["Si", 0.875, 0.875, 0.3024], ["Si", 0.0, 0.0, 0.2592], ["Si", 0.25, 0.25, 0.2592], ["Si", 0.0, 0.5, 0.2592], ["Si", 0.25, 0.75, 0.2592], ["Si", 0.5, 0.0, 0.2592], ["Si", 0.75, 0.25, 0.2592], ["Si", 0.5, 0.5, 0.2592], ["Si", 0.75, 0.75, 0.2592], ["Si", 0.125, 0.375, 0.216], ["Si", 0.375, 0.125, 0.216], ["Si", 0.125, 0.875, 0.216], ["Si", 0.375, 0.625, 0.216], ["Si", 0.625, 0.375, 0.216], ["Si", 0.875, 0.125, 0.216], ["Si", 0.625, 0.875, 0.216], ["Si", 0.875, 0.625, 0.216], ["Si", 0.0, 0.25, 0.1728], ["Si", 0.25, 0.0, 0.1728], ["Si", 0.0, 0.75, 0.1728], ["Si", 0.25, 0.5, 0.1728], ["Si", 0.5, 0.25, 0.1728], ["Si", 0.75, 0.0, 0.1728], ["Si", 0.5, 0.75, 0.1728], ["Si", 0.75, 0.5, 0.1728], ["Si", 0.125, 0.125, 0.1296], ["Si", 0.375, 0.375, 0.1296], ["Si", 0.125, 0.625, 0.1296], ["Si", 0.375, 0.875, 0.1296], ["Si", 0.625, 0.125, 0.1296], ["Si", 0.875, 0.375, 0.1296], ["Si", 0.625, 0.625, 0.1296], ["Si", 0.875, 0.875, 0.1296], ["Si", 0.9937, 0.0054, 0.0873], ["Si", 0.2485, 0.2531, 0.0894], ["Si", 0.0007, 0.4995, 0.0842], ["Si", 0.2491, 0.7479, 0.0865], ["Si", 0.5038, 0.9986, 0.0877], ["Si", 0.7498, 0.2535, 0.0843], ["Si", 0.4981, 0.5027, 0.0858], ["Si", 0.7555, 0.7491, 0.0834], ["Si", 0.1431, 0.3854, 0.0441], ["Si", 0.3798, 0.13, 0.0496], ["Si", 0.1188, 0.8744, 0.0477], ["Si", 0.3647, 0.6218, 0.0402], ["Si", 0.6282, 0.3866, 0.0415], ["Si", 0.8826, 0.1368, 0.0398], ["Si", 0.6369, 0.8961, 0.0408], ["Si", 0.8854, 0.6275, 0.0364], ["Si", 0.0474, 0.2342, 0.0023], ["Si", 0.2329, 0.0197, 0.0135], ["Si", 0.9928, 0.7846, 0.9956], ["Si", 0.2806, 0.4853, 0.9877], ["Si", 0.4775, 0.2735, 0.0066], ["Si", 0.7867, 0.9938, 0.9947], ["Si", 0.5346, 0.7279, 0.0163], ["Si", 0.7292, 0.5316, 0.9952], ["O", 0.0553, 0.782, 0.9482], ["O", 0.141, 0.4957, 0.9635], ["O", 0.0634, 0.2904, 0.6226], ["O", 0.2989, 0.9429, 0.9746], ["O", 0.2383, 0.2572, 0.4779], ["O", 0.4139, 0.7619, 0.5705], ["O", 0.3762, 0.1963, 0.8368], ["Si", 0.3534, 0.8541, 0.5353], ["O", 0.9329, 0.9006, 0.8658], ["O", 0.35, 0.9393, 0.6344], ["O", 0.4597, 0.3475, 0.9005], ["Zr", 0.226, 0.1646, 0.8687], ["Si", 0.5526, 0.0649, 0.5103], ["O", 0.8285, 0.9134, 0.7871], ["O", 0.2799, 0.3774, 0.6239], ["O", 0.6842, 0.026, 0.5299], ["Si", 0.1937, 0.9218, 0.7797], ["O", 0.0418, 0.4052, 0.4871], ["O", 0.7911, 0.2719, 0.8981], ["Zr", 0.2461, 0.651, 0.8264], ["O", 0.3905, 0.8945, 0.4373], ["Si", 0.8812, 0.6544, 0.5069], ["Si", 0.5307, 0.3535, 0.5152], ["O", 0.815, 0.2277, 0.5656], ["O", 0.2173, 0.3469, 0.9033], ["O", 0.9939, 0.7669, 0.618], ["Si", 0.0803, 0.6746, 0.6463], ["O", 0.6125, 0.6056, 0.4437], ["Si", 0.6688, 0.644, 0.8369], ["Zr", 0.4727, 0.7816, 0.7501], ["O", 0.2225, 0.697, 0.64], ["O", 0.0941, 0.9928, 0.7496], ["O", 0.8169, 0.6297, 0.66], ["O", 0.467, 0.4176, 0.4735], ["O", 0.7851, 0.0423, 0.7173], ["O", 0.9494, 0.9674, 0.5663], ["Si", 0.4935, 0.2122, 0.9171], ["Zr", 0.8126, 0.4414, 0.8888], ["Si", 0.8603, 0.0785, 0.6754], ["Zr", 0.7543, 0.0979, 0.8864], ["Si", 0.3355, 0.9847, 0.9281], ["O", 0.3523, 0.7736, 0.8487], ["O", 0.6321, 0.3322, 0.612], ["O", 0.5779, 0.1366, 0.8853], ["O", 0.7865, 0.196, 0.4748], ["Si", 0.2823, 0.5023, 0.7469], ["O", 0.8757, 0.9611, 0.6447], ["Si", 0.3965, 0.085, 0.8024], ["Si", 0.9923, 0.4041, 0.6439], ["O", 0.7008, 0.9252, 0.8575], ["Si", 0.3445, 0.2475, 0.7311], ["O", 0.615, 0.8913, 0.742], ["O", 0.7908, 0.1873, 0.65], ["O", 0.3098, 0.8715, 0.7532], ["O", 0.1813, 0.3321, 0.5517], ["O", 0.6587, 0.57, 0.5913], ["Si", 0.9825, 0.9179, 0.6122], ["Zr", 0.8635, 0.0549, 0.5202], ["Si", 0.8195, 0.8614, 0.8347], ["O", 0.1129, 0.9698, 0.6286], ["O", 0.024, 0.2854, 0.9533], ["O", 0.8563, 0.404, 0.6201], ["O", 0.3503, 0.5321, 0.9409], ["O", 0.913, 0.3726, 0.8126], ["O", 0.5624, 0.0619, 0.4589], ["Zr", 0.8522, 0.3432, 0.5128], ["O", 0.9908, 0.3973, 0.6945], ["Si", 0.1963, 0.2808, 0.599], ["O", 0.1157, 0.6599, 0.8704], ["O", 0.249, 0.0396, 0.8083], ["O", 0.0058, 0.2205, 0.7655], ["Zr", 0.5184, 0.8448, 0.8612], ["O", 0.2079, 0.1953, 0.72], ["Si", 0.3671, 0.4173, 0.6619], ["O", 0.8289, 0.8056, 0.7155], ["O", 0.4715, 0.7358, 0.6897], ["Zr", 0.835, 0.6101, 0.5965], ["Zr", 0.9762, 0.4429, 0.7565], ["Si", 0.7599, 0.9125, 0.7416], ["O", 0.4784, 0.425, 0.5576], ["O", 0.4558, 0.9136, 0.9151], ["O", 0.8663, 0.5776, 0.7432], ["O", 0.5783, 0.7064, 0.8011], ["O", 0.3609, 0.3535, 0.989], ["O", 0.2537, 0.1453, 0.6004], ["Si", 0.5623, 0.4591, 0.5982], ["Zr", 0.0861, 0.8242, 0.8873], ["O", 0.7777, 0.7253, 0.4789], ["O", 0.8587, 0.3921, 0.4447], ["O", 0.2143, 0.9806, 0.8958], ["O", 0.8617, 0.5216, 0.534], ["O", 0.1351, 0.8216, 0.811], ["O", 0.3297, 0.5089, 0.855], ["Si", 0.121, 0.2917, 0.5071], ["O", 0.4741, 0.4981, 0.6389], ["O", 0.3587, 0.1353, 0.9219], ["O", 0.0042, 0.2007, 0.5169], ["O", 0.8425, 0.1352, 0.8287], ["O", 0.9344, 0.9713, 0.4701], ["O", 0.4121, 0.296, 0.6881], ["O", 0.1391, 0.1176, 0.9907], ["O", 0.2414, 0.9288, 0.5593], ["O", 0.4835, 0.9731, 0.813], ["O", 0.3528, 0.6177, 0.7673], ["Si", 0.9486, 0.2264, 0.8155], ["O", 0.805, 0.7129, 0.8338], ["O", 0.7672, 0.4935, 0.9475], ["O", 0.7613, 0.0403, 0.9469], ["O", 0.0359, 0.5404, 0.6253], ["O", 0.4507, 0.9624, 0.5235], ["O", 0.6051, 0.6949, 0.8803], ["O", 0.987, 0.6157, 0.4726], ["O", 0.0308, 0.6805, 0.6947], ["Si", 0.8799, 0.6737, 0.7036], ["O", 0.6219, 0.6396, 0.9885], ["Zr", 0.3896, 0.7635, 0.6343], ["Si", 0.242, 0.9977, 0.6051], ["Si", 0.7695, 0.2788, 0.6108], ["O", 0.8808, 0.7322, 0.5507], ["O", 0.421, 0.1428, 0.7556], ["O", 0.6994, 0.5013, 0.8418], ["Si", 0.0879, 0.4009, 0.9287], ["O", 0.6747, 0.3838, 0.5129], ["O", 0.9943, 0.4558, 0.8952], ["O", 0.8755, 0.8753, 0.9892], ["O", 0.3304, 0.3674, 0.7616], ["O", 0.117, 0.1083, 0.437], ["O", 0.0664, 0.2043, 0.8464], ["O", 0.9943, 0.1278, 0.6895], ["O", 0.5464, 0.2126, 0.9649], ["Si", 0.3461, 0.444, 0.8999], ["O", 0.1436, 0.5156, 0.7682], ["Si", 0.078, 0.1301, 0.7311], ["O", 0.5081, 0.2058, 0.5214], ["O", 0.292, 0.7784, 0.4948], ["O", 0.2894, 0.5022, 0.6953]]}, "definitions": "The barrier for holes is the channel's valence edge less the insulator's, and that for electrons is the insulator's conduction edge less the channel's. By our own rule, the glass's valence edge passes over one filled level for every 20 anions, which in oxides usually puts it 0.2 to 0.7 eV under the highest, and with nitrogen can put it further. Its conduction edge passes over up to as many empty levels that are spread over fewer than ten atoms.", "run_times": ["r²SCAN and HSE06 on the channel's crystal in our DFT code (8 atoms): 26 s on 16 vCPUs (Intel Xeon).", "melt, quench and vibrations of the glass with PET-MAD, 6 runs (111 atoms): 1,100 to 2,789 s each on 4 vCPUs (AMD EPYC, Intel Xeon).", "r²SCAN relaxation of the glass in our DFT code, 6 runs (111 atoms): 137 to 367 s each on 16 vCPUs (AMD EPYC, Intel Xeon).", "levels of the glass in our DFT code, once with HSE06 and twice with dielectric-dependent PBE0, 6 runs (111 atoms): 236 to 490 s each on 16 vCPUs (AMD EPYC, Intel Xeon).", "melt and quench of the insulator on the channel with PET-MAD, 10 runs (224 atoms): 1,197 to 2,901 s each on 16 vCPUs (AMD EPYC, Intel Xeon).", "r²SCAN relaxation of the stack in our DFT code, 10 runs (224 atoms): 91 to 194 s each on 16 vCPUs (AMD EPYC, Intel Xeon)."]}